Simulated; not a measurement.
{"formula": "Ra2BiFeO6", "space_group": "Fm-3m", "property": "refractive index and optical absorption", "method": {"name": "r²SCAN+U by independent particles, moved to HSE06's gap, without excitons, local fields, phonons or spin–orbit coupling", "program": "dft", "known_error": "We have no test on magnets, and in our tests on 54 other crystals with direct gaps over 1.2 eV, it missed the refractive index measured below the gap by 3% on average."}, "notes": ["HSE06 can hold up moments and open a false gap in a compound that is really a metal, as many with one d electron or a mixed valence are.", "The onsets share the error of HSE06's gap. In our tests on 44 magnetic insulators of 3d metals, HSE06 missed the measured gap, mostly an edge of absorption, by 0.7 eV on average, and was usually too wide.", "The remaining notes are on the crystal's structure and ground state.", "Nearly all the compounds of Ra from which the hull is built are copies of like elements' compounds, so a missing competing phase is likelier than usual.", "In our tests on oxides, the gap in r²SCAN with a U missed measured ones by 0.5 eV on average, and was about as often too wide as too narrow.", "r²SCAN+U can choose the wrong magnetic order, or give one to a crystal that really has none."], "caution": "Some of these results are doubtful; see the notes after them.", "values": {"refractive_index_at_long_wavelengths": 2.51, "electronic_permittivity": 6.28, "refractive_index_at_589_nm": 3.03, "abbe_number": null, "onset_of_direct_absorption_at_1_per_μm_eV": 1.62, "onset_above_band_gap_eV": 0.73, "onset_of_direct_absorption_at_10_per_μm_eV": 2.14, "direct_absorption_at_589_nm_per_μm": 7.7, "efficiency_of_an_ideal_solar_cell_0.5_μm_thick_by_direct_absorption_percent": 15.3}, "structure": {"cell": {"a": 8.372}, "sites": [["Ra", "8c", 0.25, 0.25, 0.25], ["Bi", "4a", 0, 0, 0], ["Fe", "4b", 0.5, 0.5, 0.5], ["O", "24e", 0.2552, 0, 0]], "relaxed_in": "r²SCAN+U (U = 2.5 eV on Fe)", "starting_structure": "a guess, made by putting other elements into another crystal's structure, with its cell estimated from like compounds, by learned potentials and a fit to DFT's volumes"}, "ground_state": {"method": "r²SCAN+U", "program": "dft", "energy_above_hull_meV_per_atom": 0, "magnetic_order": "antiferromagnetic"}, "notes_on_the_results": {"notes": ["Every transition is moved up by 0.65 eV, which makes the least direct gap 0.89 eV, as in HSE06. That is also its band gap.", "The transition across r²SCAN+U's least direct gap is forbidden or nearly so: its Kane energy 2|p|²/m is under 0.01 eV. The first transition at that point whose mean Kane energy is 1 eV or more lies 0.73 eV higher.", "Direct absorption that is under 1 per μm, but can still matter in a thick piece, begins at the least direct gap of 0.89 eV.", "The polarisations' onsets lie close together: their spread, from where one reaches 1 per μm to where all do, is 0.01 eV.", "Up to 8 eV, the mean ε₂, smoothed by 0.1 eV, has peaks of 5.8 at 3.1 eV, 4.0 at 4.4 eV and 2.6 at 6.5 eV.", "Light of 589 nm lies above the direct gap, so the index there is the real part of a complex one, which we haven't tested and which can change fast with the wavelength. The mean index rises by 0.0776 from 656 to 486 nm, for an Abbe number of 26.1, which doesn't count, since the crystal absorbs at or near those wavelengths.", "Sunlight (AM1.5G) offers 52.1 mA/cm² above the band gap of 0.89 eV, of which a film 500 nm thick on a mirror, with no reflection at its front, absorbs 28.5. With only the radiative loss of a perfect absorber with that gap, a film's efficiency would be 15.3%. That is as uncertain as the absorption near the edge.", "The shift exceeds the gap that it corrects, so the strength of the absorption near the edge is uncertain. Where that absorption is strong, the index is uncertain too, even at long wavelengths. In a magnet one shift for all transitions is crude, and those within an ion's own shell, which colour many such crystals, are missing. Its magnetic order, with its orbitals, has less symmetry than the given structure, and so adds to any difference between polarisations. Domains, or warmth, would average that part out. If p, d or f levels of Bi form a band edge, spin–orbit coupling mixes them, which can brighten a weak or forbidden transition, though not one that parity forbids.", "The order of its spins splits polarisations that the given structure makes alike, so the spread of the onsets is unsure, and the birefringence may owe something to that order.", "The remaining notes are on the crystal's structure and ground state.", "In its magnetic order, a distortion strains the crystal by up to 0.2%, which is averaged out in the structure that is given."]}, "run_times": {"this_property": ["HSE06 single point with band energies, 3 runs (20 atoms, 18 k-points, spin-polarised): from 17 s (bands at 3 k-points) to 30 s (bands at 5 k-points) on 32 vCPUs (Intel Xeon), summing to 74 s.", "PBEsol+U single point, 2 runs (20 atoms, 8 k-points, spin-polarised): 11 to 12 s each on 4 vCPUs (Intel Xeon).", "PBEsol+U search for the lowest filling of the orbitals (20 atoms, 8 k-points, spin-polarised, light settings): 8 s on 4 vCPUs (Intel Xeon).", "r²SCAN+U single point with independent-particle optics, 2 runs (20 atoms, 150 k-points, spin-polarised): 34 s (1 k-point for the optics, 54 empty bands) and 14 min (92 empty bands, k·p interpolation between the k-points) on 16 vCPUs (Intel Xeon).", "Together these used 4.5 vCPU-hours."]}}